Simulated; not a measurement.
{"formula": "CuPd2Te6", "space_group": "P-31m", "property": "orbital make-up of the electronic states", "method": {"name": "r²SCAN+rVV10, with Löwdin's projections of the states", "program": "our DFT code", "known_error": "In our tests on 61 crystals, our DFT code and VASP agreed within 0.05 eV on a centre and 1 point on a share nine times in ten, but another choice of orbitals often changes a share by 10 to 60% of itself, and typically moves a centre by 0.1 eV, or by 0.3 for an early metal's d and 0.7 for a metal's p."}, "notes": ["Our DFT code projects the states on free atoms' orbitals, made orthogonal by Löwdin's method, and our own script averages over energy, so counts and shares are approximate.", "A shell's centre is the mean energy of the middle 80% of its filled states, over all its element's atoms, and its marks are the means around their 10% and 90% points. Its count includes its share of the bonds, so a formally empty shell has one too.", "Energies are from the Fermi level, and states are counted down to −12 eV, or −17 for Te 5s and Te 5p. A shell may have gaps between its marks, so its centre is a mean and needn't be a level. Weight in a distant band can pull a mark far out, and the centre too.", "Densities of states are of both spins, and are converged to about 5%, except beside narrow peaks and in dips. Those at the Fermi level are averaged over about 0.1 eV, so beside a steep edge they take in its tail.", "The rest of the states lies in shells that aren't named, such as most elements' outer s, or in no orbital, as between the atoms. Most metals' empty p shells aren't projected on, so their neighbours' counts and shares take in part of that weight.", "These states are calculated without spin–orbit coupling, which would split Te 5p."], "values": {"filled_shells": {"Cu 3d": {"electrons_per_atom": 9.7, "centre_eV": -3.29, "lower_mark_eV": -4.3, "upper_mark_eV": -2.3}, "Pd 4d": {"electrons_per_atom": 9.1, "centre_eV": -3.81, "lower_mark_eV": -5.4, "upper_mark_eV": -2.2}, "Te 5s": {"electrons_per_atom": 1.9, "centre_eV": -11.61, "lower_mark_eV": -12.9, "upper_mark_eV": -6.6}, "Te 5p": {"electrons_per_atom": 4.1, "centre_eV": -3.41, "lower_mark_eV": -5.9, "upper_mark_eV": -0.8}}, "states_at_the_fermi_level_per_eV_per_atom": 0.54, "mean_states_per_eV_per_atom_in_ranges_from_the_fermi_level": {"−1.5 to 0 eV": 0.5, "−0.3 to 0 eV": 0.5, "0 to 0.3 eV": 0.52, "0 to 1.5 eV": 0.52}, "shares_at_the_fermi_level_percent": {"Te 5p": 73, "Pd 4d": 12, "Cu 3d": 6, "Te 5s": 4, "the rest": 6}, "states_at_the_fermi_level_per_eV_per_atom_of_its_element": {"Cu 3d": 0.27, "Pd 4d": 0.3, "Te 5s": 0.03, "Te 5p": 0.59}}, "structure": {"cell": {"a": 6.971, "c": 5.138}, "sites": [["Cu", "1a", 0, 0, 0], ["Pd", "2c", "1/3", "2/3", 0], ["Te", "6k", 0.3324, 0, 0.2689]], "relaxed_in": "r²SCAN+rVV10", "starting_structure": "a calculated one from the Alexandria database"}, "ground_state": {"method": "r²SCAN+rVV10", "program": "our DFT code", "energy_above_hull_meV_per_atom": 11, "magnetic_order": "none"}, "notes_on_the_results": {"notes": ["Within 1.5 eV of the Fermi level the density of states, per eV and atom and averaged over about 0.1 eV, is highest (0.67) at the lower end of that range. Within 1.5 eV of the Fermi level it is lowest (0.35) at −0.35 eV."]}, "run_times": {"this_property": ["Our DFT code, r²SCAN+rVV10 single point with density of states (9 atoms, 252 k-points, 1,573-point k-mesh for the density of states): 19 s on 16 vCPUs (AMD EPYC)."]}}